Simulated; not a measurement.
{"formula": "Y2IrP", "space_group": "Amm2", "property": "electric field gradients and quadrupole couplings", "method": {"name": "r²SCAN", "program": "dft", "known_error": "These runs use's own PAW data, which differ from the ground state's."}, "notes": ["The gradients are for atoms at rest. Vzz is the tensor's principal value of largest size. A coupling is the size of eQVzz/h, for the isotope's tabulated quadrupole moment Q (Stone, IAEA, INDC(NDS)-0833, 2021). A site's number counts its element's sites in the structure's order.", "Spin–orbit coupling is left out, which can move the gradients at and beside Ir. In our tests it moved some heavy elements' by next to nothing, and Bi's in Bi₂Se₃ by over half."], "caution": "Some of these results are doubtful; see the notes after them.", "values": {"sites": {"Y1": {"Vzz_1e21_V_per_m2": -5.33, "asymmetry": 0.13}, "Y2": {"Vzz_1e21_V_per_m2": 4.69, "asymmetry": 0.41}, "Ir": {"Vzz_1e21_V_per_m2": 29.1, "asymmetry": 0.14, "Vzz_axis": "along b", "isotope": "191Ir", "quadrupole_coupling_size_MHz": 574, "highest_NQR_line_MHz": 288}, "P": {"Vzz_1e21_V_per_m2": -3.84, "asymmetry": 0.43}}}, "structure": {"cell": {"a": 4.154, "b": 3.855, "c": 10.511}, "sites": [["Y", "2a", 0, 0, 0], ["Y", "2b", 0.5, 0, 0.2782], ["Ir", "2a", 0, 0, 0.7225], ["P", "2b", 0.5, 0, 0.5614]], "relaxed_in": "r²SCAN", "starting_structure": "a calculated one from the Alexandria database"}, "ground_state": {"method": "r²SCAN", "program": "dft", "energy_above_hull_meV_per_atom": 104, "magnetic_order": "none"}, "notes_on_the_results": {"notes": ["By Löwdin's projections in the DFT code, Ir's d orbitals hold 8.17 electrons, and dxy + dx²−y² − (dxz + dyz)/2 − dz² is −0.09, with z along the axis of Vzz. These counts move charge from anions to cations, so they compare only between sites with like neighbours, and to about 0.03 electron. A positive imbalance makes Vzz more positive, but uneven p orbitals, which aren't counted, often outweigh it.", "The gradient at Ir is less sure than the known error says.", "At Y1, Y2 and P, a coarser mesh of k-points may change the gradient by up to a quarter, or by 0.04 × 10²¹ V/m² where it is small."]}, "run_times": {"this_property": ["r²SCAN single point with electric field gradients (4 atoms, 12,160 k-points): 99 s on 4 vCPUs (Intel Xeon).", "r²SCAN single point with electric field gradients on a coarser k-mesh as a check (4 atoms, 4,860 k-points): 2.1 min on 4 vCPUs (Intel Xeon).", "r²SCAN single point (4 atoms, 2,560 k-points): 26 s on 4 vCPUs (AMD EPYC).", "Together these used 17 vCPU-minutes."]}}